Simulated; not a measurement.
{"material": "P6₃/mmc Ta₂AlC(0001) on Fm-3m Fe₃Si(111)", "family": "joints between two conductors", "design": {"substrate": "Fe3Si", "film": "Ta2AlC", "fit": 1}, "method": "One abrupt interface between two stoichiometric slabs in vacuum, at 0 K, with the film strained to the substrate. Indices are on the axes of each space group's standard setting. Each crystal was relaxed beforehand in r²SCAN+rVV10 in VASP. The learned potential PET-MAD ranked its faces and endings, and with D3 chose the arrangement, and but for magnetic metals and some other magnets set the film's thinning and inner displacements and each slab's far face, which DFT holds as they are. r²SCAN+rVV10 in our DFT code (PAW, 480 eV, dipole correction) relaxed up to 6 Å on each side of the interface, and the same atoms of each slab alone, for up to three pairs of endings. The values are those of the pair with the highest work of separation less the cost of its two cuts, which is the potential's less what the bare slabs gain in DFT.", "check_against_measurements": {"summary": "The works were compared with published values for 30 pairs. The 6 pairs of solid elements, whose values rest on estimated surface energies, were 0.27 J/m² off (root mean square), but the 24 of a metal on a carbide, nitride or boride, mostly measured as liquid drops and then raised by 28% (the median by which the solid metals' calculated surface energies exceed their liquids' measured surface tensions), were 1.3 J/m² too high on average, and their differences hardly beat predicting none (1.15 against 1.26 J/m²). The work functions of 41 faces, nearly all of elements, were 0.31 eV off, and 0.11 eV too low on average. Works between other compounds, and the distance, are unchecked. About a fifth of the library was added after this comparison: most of its magnets, ordered alloys and semimetals, every crystal of over 24 atoms, and those with Pr, Nd or a noble gas.", "properties": {"work of separation": {"bar": "missed, with an error in a change of 1.18 J/m², against a bar of 0.45 and 1.44 for predicting no change", "least_change_taken_as_resolved": "1.45 J/m²"}, "contact potential": {"bar": "missed, with an error in a change of 0.41 eV, against a bar of 0.30 and 0.82 for predicting no change", "least_change_taken_as_resolved": "0.45 eV"}}}, "warnings": ["r²SCAN often makes a magnetic metal's moments too large, as it may Fe₃Si's.", "Nothing tests how far the two crystals would react in time, or whether this interface could be grown. Other faces, endings or oxygen contents can give very different values."], "substrate": {"formula": "Fe3Si", "space_group": "Fm-3m", "lattice_lengths_A": [5.609, 5.609, 5.609], "face": "(111)", "cells_in_the_ending": 1, "outer_planes_before_relaxing": "Si, Fe at 0.8 Å, Fe at 1.6 Å, Fe at 2.4 Å", "on_the_relaxed_bare_face": "each element's outermost atom lies at a depth of 0.0 Å for Si and 0.5 Å for Fe", "bare_work_function_eV": 4.88}, "film": {"formula": "Ta2AlC", "space_group": "P6_3/mmc", "lattice_lengths_A": [3.068, 3.068, 13.912], "face": "(0001)", "cells_in_the_ending": 1, "outer_planes_before_relaxing": "Ta, C at 1.3 Å, Ta at 2.5 Å", "on_the_relaxed_bare_face": "each element's outermost atom lies at a depth of 0.0 Å for Ta, 1.2 Å for C and 4.8 Å for Al", "note": "The lattice lengths are the unstrained crystal's, and the bare levels the strained film's.", "bare_work_function_eV": 5.21}, "fit": "7 cells of Ta₂AlC(0001) on 4 of Fe₃Si(111), with [41-50] along [10-1], in 54.5 Å² and 120 atoms; the film is strained by −2.3% and −2.3% in the plane and +2.0% along its normal", "values": {"work_of_separation_J_per_m2": 5.01, "shortest_distance_across_A": 2.47, "contact_potential_eV": 0.33}, "standard_errors": {}, "definitions": {"work_of_separation_J_per_m2": "The energy to part the interface into two relaxed slabs, with the film still strained.", "shortest_distance_across_A": "The shortest distance between an atom of the substrate and one of the film.", "contact_potential_eV": "The film's work function less the substrate's, on the bare faces that join."}, "search": ["the learned potential PET-MAD, with D3's dispersion, relaxed 96 placings of 6 pairs of endings, and has a work of separation of 4.96 J/m² for this one", "Fe₃Si ends, before relaxing and in one cell of its face, in Si, Fe at 0.8 Å, Fe at 1.6 Å, Fe at 2.4 Å", "Ta₂AlC ends, before relaxing and in one cell of its face, in Ta, C at 1.3 Å, Ta at 2.5 Å", "the potential has no spin, and was given Cr in place of Fe", "in the search, magnetic Fe₃Si kept its bulk's structure throughout"], "other_endings": ["in the same DFT with Fe₃Si ending in Fe, Fe at 0.8 Å, Fe at 1.6 Å, Si at 2.4 Å, which ranks 0.45 J/m² behind: contact potential +1.35 eV and work of separation 4.59 J/m², with a bare work function of 3.86 eV for Fe₃Si and Ta–Fe nearest across (its joined cell's furthest atom, of Fe, moved 0.42 Å)", "in the same DFT with Fe₃Si ending in Fe, Fe at 0.8 Å, Si at 1.6 Å, Fe at 2.4 Å, which ranks 0.64 J/m² behind: contact potential +0.81 eV and work of separation 4.58 J/m², with a bare work function of 4.40 eV for Fe₃Si and Ta–Fe nearest across (its joined cell's furthest atom, of Fe, moved 0.28 Å)"], "bonding": "shortest distance across 2.47 Å (Ta–Si, the film's atom first); contacts within 1.17 times their covalent radii and 0.7 Å of both atoms' shortest: Ta–Si 22.0 per nm² at 2.47–2.86 Å, Ta–Fe 18.4 per nm² at 2.68–3.23 Å", "magnetism": ["bulk Fe₃Si is ferromagnetic, with 2.1 to 2.6 µB on Fe and 6.5 µB for each formula unit, which came lowest from 10 collinear starts in VASP's r²SCAN before it was relaxed, by 89 meV for each magnetic atom; longer and non-collinear orders weren't tried, and the real crystal's may differ", "in our DFT code's spheres, which differ from VASP's, its magnetic atoms nearest the interface have 1.8 to 2.3 µB on Fe, against 2.3 µB on Fe at the bare face; inside the slab they have 2.1 to 2.2 µB on Fe", "with spins started as in the bulk, the joined cell has 110.8 µB, and its parts 110.1"], "moments_of_the_structures_atoms_bohr_magnetons": [3.07, 2.72, 2.54, -0.09, 2.1, 2.63, 2.09, -0.09, 2.14, 2.65, 2.18, -0.08, 1.88, 2.74, 1.78, -0.05, 3.09, 2.71, 2.49, -0.09, 2.1, 2.62, 2.08, -0.09, 2.14, 2.65, 2.24, -0.08, 1.9, 2.76, 1.79, -0.05, 3.09, 2.71, 2.47, -0.09, 2.1, 2.62, 2.08, -0.09, 2.15, 2.65, 2.24, -0.08, 1.9, 2.75, 2.34, -0.05, 3.07, 2.72, 2.53, -0.09, 2.11, 2.62, 2.09, -0.09, 2.15, 2.66, 2.24, -0.08, 1.93, 2.75, 1.78, -0.05, 0.03, 0.01, 0.0, -0.0, 0.0, -0.0, -0.01, -0.02, 0.03, 0.01, 0.0, -0.0, 0.0, -0.0, 0.0, -0.01, 0.03, 0.01, 0.0, -0.0, 0.0, -0.0, 0.0, -0.02, 0.03, 0.01, 0.0, 0.0, 0.0, -0.0, 0.0, -0.02, 0.03, 0.01, 0.0, 0.0, 0.0, -0.0, -0.01, -0.04, 0.03, 0.01, 0.0, -0.0, 0.0, -0.01, 0.0, -0.01, 0.03, 0.01, 0.0, 0.0, 0.0, -0.0, -0.01, -0.01], "structure": {"cell_A": [[7.932, 0.0, 0.0], [-3.966, 6.869, 0.0], [0.0, 0.0, 40.32]], "symbols": "Fe Fe Fe Si Fe Fe Fe Si Fe Fe Fe Si Fe Fe Fe Si Fe Fe Fe Si Fe Fe Fe Si Fe Fe Fe Si Fe Fe Fe Si Fe Fe Fe Si Fe Fe Fe Si Fe Fe Fe Si Fe Fe Fe Si Fe Fe Fe Si Fe Fe Fe Si Fe Fe Fe Si Fe Fe Fe Si Al Ta C Ta Al Ta C Ta Al Ta C Ta Al Ta C Ta Al Ta C Ta Al Ta C Ta Al Ta C Ta Al Ta C Ta Al Ta C Ta Al Ta C Ta Al Ta C Ta Al Ta C Ta Al Ta C Ta Al Ta C Ta", "substrate_atoms": 64, "positions_from_the_learned_potential_A": [[1.98, 1.14, 7.11], [0.0, 2.29, 7.92], [-0.0, 0.0, 8.73], [1.98, 1.14, 9.54], [0.0, 2.29, 10.35], [-0.0, 0.0, 11.16], [1.98, 1.14, 11.97], [0.0, 2.29, 12.78], [-0.0, 0.0, 13.59], [1.98, 1.14, 14.4], [0.0, 2.29, 15.21], [-0.0, 0.0, 16.02], [1.98, 1.14, 16.83], [0.0, 2.29, 17.64], [-0.0, 0.0, 18.45], [1.98, 1.14, 19.26], [-0.0, 4.58, 7.11], [-1.98, 5.72, 7.92], [-1.98, 3.43, 8.73], [-0.0, 4.58, 9.54], [-1.98, 5.72, 10.35], [-1.98, 3.43, 11.16], [-0.0, 4.58, 11.97], [-1.98, 5.72, 12.78], [-1.98, 3.43, 13.59], [0.0, 4.58, 14.4], [-1.98, 5.72, 15.21], [-1.98, 3.43, 16.02], [0.0, 4.58, 16.83], [-1.98, 5.72, 17.64], [-1.98, 3.43, 18.45], [0.0, 4.58, 19.26], [5.95, 1.14, 7.11], [3.97, 2.29, 7.92], [3.97, 0.0, 8.73], [5.95, 1.14, 9.54], [3.97, 2.29, 10.35], [3.97, 0.0, 11.16], [5.95, 1.14, 11.97], [3.97, 2.29, 12.78], [3.97, 0.0, 13.59], [5.95, 1.14, 14.4], [3.97, 2.29, 15.21], [3.97, 0.0, 16.02], [5.95, 1.14, 16.83], [3.97, 2.29, 17.64], [3.97, 0.0, 18.45], [5.95, 1.14, 19.26], [3.97, 4.58, 7.11], [1.98, 5.72, 7.92], [1.98, 3.43, 8.73], [3.97, 4.58, 9.54], [1.98, 5.72, 10.35], [1.98, 3.43, 11.16], [3.97, 4.58, 11.97], [1.98, 5.72, 12.78], [1.98, 3.43, 13.59], [3.97, 4.58, 14.4], [1.98, 5.72, 15.21], [1.98, 3.43, 16.02], [3.97, 4.58, 16.83], [1.98, 5.72, 17.64], [1.98, 3.43, 18.45], [3.97, 4.58, 19.26], [-2.83, 5.86, 33.21], [3.4, 6.18, 30.96], [0.57, 0.63, 29.68], [-2.84, 5.86, 28.39], [3.4, 6.19, 26.13], [-2.85, 5.85, 23.86], [0.54, 0.66, 22.5], [3.4, 6.22, 21.23], [2.27, 4.88, 33.21], [0.57, 5.2, 30.96], [1.7, 6.51, 29.68], [2.26, 4.88, 28.39], [0.56, 5.2, 26.13], [2.28, 4.87, 23.86], [1.73, 6.56, 22.64], [0.61, 5.26, 21.46], [4.54, 2.91, 33.21], [2.83, 3.24, 30.96], [3.96, 4.55, 29.68], [4.53, 2.91, 28.39], [2.83, 3.24, 26.13], [4.53, 2.94, 23.86], [3.97, 4.55, 22.55], [2.81, 3.23, 21.22], [-0.56, 3.9, 33.21], [-2.27, 4.22, 30.96], [-1.13, 5.53, 29.68], [-0.57, 3.9, 28.39], [-2.27, 4.22, 26.13], [-0.56, 3.86, 23.86], [-1.11, 5.48, 22.64], [-2.25, 4.21, 21.22], [1.71, 1.93, 33.21], [-0.0, 2.26, 30.96], [1.13, 3.57, 29.68], [1.7, 1.93, 28.39], [-0.0, 2.26, 26.13], [1.67, 1.94, 23.86], [1.13, 3.53, 22.51], [0.0, 2.27, 20.94], [0.01, 6.84, 33.21], [2.27, 0.3, 30.96], [3.4, 1.61, 29.68], [-0.0, 6.84, 28.39], [2.26, 0.3, 26.13], [-0.0, 6.84, 23.95], [3.35, 1.62, 22.64], [2.29, 0.23, 21.45], [6.8, 0.95, 33.21], [5.1, 1.28, 30.96], [6.23, 2.59, 29.68], [6.8, 0.95, 28.39], [5.1, 1.28, 26.13], [6.82, 0.98, 23.86], [6.28, 2.6, 22.51], [5.03, 1.29, 21.46]], "relaxed_positions_A": [[1.98, 1.14, 7.11], [0.0, 2.29, 7.92], [0.0, 0.0, 8.73], [1.98, 1.14, 9.54], [0.0, 2.29, 10.35], [0.0, 0.0, 11.16], [1.98, 1.14, 11.97], [0.0, 2.29, 12.78], [0.0, 0.0, 13.59], [1.98, 1.14, 14.39], [-0.01, 2.29, 15.25], [0.0, -0.0, 16.06], [1.98, 1.11, 16.79], [-0.0, 2.28, 17.7], [0.23, -0.0, 18.62], [2.03, 1.44, 19.05], [0.0, 4.58, 7.11], [-1.98, 5.72, 7.92], [-1.98, 3.43, 8.73], [0.0, 4.58, 9.54], [-1.98, 5.72, 10.35], [-1.98, 3.43, 11.16], [0.0, 4.58, 11.97], [-1.98, 5.72, 12.78], [-1.98, 3.43, 13.59], [0.0, 4.57, 14.39], [-1.97, 5.72, 15.24], [-1.99, 3.43, 16.06], [0.03, 4.58, 16.79], [-1.94, 5.66, 17.68], [-2.1, 3.22, 18.62], [-0.28, 4.45, 19.05], [5.95, 1.14, 7.11], [3.97, 2.29, 7.92], [3.97, 0.0, 8.73], [5.95, 1.14, 9.54], [3.97, 2.29, 10.35], [3.97, 0.0, 11.16], [5.95, 1.14, 11.97], [3.97, 2.29, 12.78], [3.97, 0.0, 13.59], [5.95, 1.15, 14.39], [3.95, 2.28, 15.24], [3.97, -0.0, 16.1], [5.93, 1.16, 16.79], [3.9, 2.28, 17.68], [3.97, -0.02, 18.75], [6.19, 0.94, 19.05], [3.97, 4.58, 7.11], [1.98, 5.72, 7.92], [1.98, 3.43, 8.73], [3.97, 4.58, 9.54], [1.98, 5.72, 10.35], [1.98, 3.43, 11.16], [3.97, 4.58, 11.97], [1.98, 5.72, 12.78], [1.98, 3.43, 13.59], [3.97, 4.58, 14.39], [1.98, 5.74, 15.24], [1.98, 3.43, 16.06], [3.97, 4.57, 16.8], [2.02, 5.78, 17.68], [1.86, 3.62, 18.61], [3.97, 4.57, 19.06], [-2.81, 5.87, 33.03], [3.41, 6.2, 30.78], [0.58, 0.64, 29.5], [-2.82, 5.87, 28.21], [3.41, 6.2, 25.95], [-2.83, 5.87, 23.7], [0.55, 0.66, 22.36], [3.39, 6.2, 21.09], [2.29, 4.89, 33.03], [0.58, 5.22, 30.78], [1.71, 6.53, 29.5], [2.28, 4.89, 28.21], [0.58, 5.22, 25.95], [2.28, 4.88, 23.69], [1.72, 6.56, 22.45], [0.6, 5.25, 21.21], [4.55, 2.93, 33.03], [2.85, 3.25, 30.78], [3.98, 4.56, 29.5], [4.54, 2.93, 28.21], [2.84, 3.25, 25.95], [4.56, 2.93, 23.69], [3.97, 4.56, 22.42], [2.84, 3.25, 21.08], [-0.55, 3.91, 33.03], [-2.25, 4.23, 30.78], [-1.12, 5.54, 29.5], [-0.56, 3.91, 28.21], [-2.25, 4.24, 25.95], [-0.54, 3.89, 23.68], [-1.1, 5.51, 22.45], [-2.26, 4.25, 21.08], [1.72, 1.95, 33.03], [0.01, 2.27, 30.78], [1.15, 3.58, 29.5], [1.71, 1.94, 28.21], [0.01, 2.27, 25.95], [1.7, 1.95, 23.69], [1.13, 3.55, 22.35], [0.0, 2.28, 20.88], [0.02, 6.85, 33.03], [2.28, 0.31, 30.78], [3.41, 1.62, 29.5], [0.01, 6.85, 28.21], [2.28, 0.31, 25.95], [0.01, 6.85, 23.73], [3.37, 1.62, 22.45], [2.26, 0.27, 21.22], [6.82, 0.96, 33.03], [5.11, 1.29, 30.78], [6.24, 2.6, 29.5], [6.81, 0.96, 28.21], [5.11, 1.29, 25.95], [6.82, 0.98, 23.68], [6.27, 2.61, 22.36], [5.06, 1.31, 21.22]], "largest_force_eV_per_A": 0.065}, "run_times": ["structure search with the learned potential PET-MAD and D3 (120 atoms): 131 s on 16 vCPUs (AMD EPYC).", "r²SCAN+rVV10 relaxation of a slab in our DFT code, 8 runs (56 to 120 atoms): 70 to 3,741 s each on 16 vCPUs (AMD EPYC, Intel Xeon).", "r²SCAN+rVV10 single point of a slab in our DFT code, 3 runs (120 atoms): 927 to 3,312 s each on 60 vCPUs (Intel Xeon).", "r²SCAN+rVV10 single point of a slab in our DFT code, 4 runs (56 to 64 atoms): 78 to 715 s each on 16 vCPUs (Intel Xeon)."]}